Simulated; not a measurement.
{"formula": "C5H4ClNO", "space_group": "Fdd2", "property": "electric field gradients and quadrupole couplings", "method": {"name": "r²SCAN+rVV10", "program": "dft", "known_error": "In our tests on 74 crystals, 83 quadrupole couplings of various elements lay typically 10% from the measured ones, and within 25% four times in five, though small ones can be far off."}, "notes": ["The gradients are for atoms at rest. Vzz is the tensor's principal value of largest size. A coupling is the size of eQVzz/h, for the isotope's tabulated quadrupole moment Q (Stone, IAEA, INDC(NDS)-0833, 2021). A site's number counts its element's sites in the structure's order.", "Our tests had no ²H, and no ¹⁴N in a molecule. Where water or a CH₃, NH₃ or NH₄ group turns, a measured coupling is an average, and can be far smaller.", "The remaining notes are on the crystal's structure and ground state.", "In a crystal of molecules, the gap in r²SCAN+rVV10 was typically 35 to 45% narrower than by G₀W₀ in our tests."], "structure": {"cell": {"a": 22.896, "b": 25.081, "c": 3.642}, "sites": [["C", "16b", 0.0417, 0.1976, -0.0094], ["C", "16b", 0.0643, 0.1157, 0.2278], ["C", "16b", 0.0995, 0.2135, 0.0019], ["C", "16b", 0.1089, 0.4281, 0.3825], ["C", "16b", 0.1243, 0.1273, 0.25], ["H", "16b", 0.0072, 0.2233, 0.8889], ["H", "16b", 0.0472, 0.3522, 0.6206], ["H", "16b", 0.0631, 0.4392, 0.3971], ["H", "16b", 0.1117, 0.253, 0.9097], ["O", "16b", 0.0896, 0.3407, 0.6329], ["N", "16b", 0.0247, 0.1492, 0.104], ["Cl", "16b", 0.0402, 0.0535, 0.37]], "relaxed_in": "r²SCAN+rVV10", "starting_structure": "a measured one from the Crystallography Open Database"}, "values": {"sites": {"C1": {"Vzz_1e21_V_per_m2": -2.27, "asymmetry": 0.71}, "C2": {"Vzz_1e21_V_per_m2": 2.59, "asymmetry": 0.65}, "C3": {"Vzz_1e21_V_per_m2": 3.23, "asymmetry": 0.14}, "C4": {"Vzz_1e21_V_per_m2": 2.63, "asymmetry": 0.28}, "C5": {"Vzz_1e21_V_per_m2": -2.79, "asymmetry": 0.21}, "H1": {"Vzz_1e21_V_per_m2": 2.84, "asymmetry": 0.09, "isotope": "2H", "quadrupole_coupling_size_MHz": 0.196, "highest_NQR_line_MHz": 0.151}, "H2": {"Vzz_1e21_V_per_m2": 2.22, "asymmetry": 0.19, "isotope": "2H", "quadrupole_coupling_size_MHz": 0.153, "highest_NQR_line_MHz": 0.122}, "H3": {"Vzz_1e21_V_per_m2": 2.82, "asymmetry": 0.07, "isotope": "2H", "quadrupole_coupling_size_MHz": 0.195, "highest_NQR_line_MHz": 0.15}, "H4": {"Vzz_1e21_V_per_m2": 2.79, "asymmetry": 0.06, "isotope": "2H", "quadrupole_coupling_size_MHz": 0.193, "highest_NQR_line_MHz": 0.147}, "O": {"Vzz_1e21_V_per_m2": 14.7, "asymmetry": 0.46, "isotope": "17O", "quadrupole_coupling_size_MHz": 9.09, "highest_NQR_line_MHz": 2.63}, "N": {"Vzz_1e21_V_per_m2": -7.98, "asymmetry": 0.08, "isotope": "14N", "quadrupole_coupling_size_MHz": 3.95, "highest_NQR_line_MHz": 3.04}, "Cl": {"Vzz_1e21_V_per_m2": 34.6, "asymmetry": 0.14, "Vzz_axis": "towards a neighbouring C", "isotope": "35Cl", "quadrupole_coupling_size_MHz": 68.3, "highest_NQR_line_MHz": 34.2}}}, "ground_state": {"method": "r²SCAN+rVV10", "program": "dft", "energy_above_hull_meV_per_atom": 316, "magnetic_order": "none"}, "notes_on_the_results": {"notes": ["Among the atoms of Cl, Vzz lies along 4 different directions.", "By Löwdin's projections, Cl's p orbital along the axis of Vzz holds 1.28 electrons, and the two across it 1.93 each on average. These counts move charge from anions to cations, so they compare only between sites with like neighbours, and to about 0.03 electron. In our tests such counts followed large changes of a gradient, but not always those of about 10%.", "The remaining notes are on the crystal's structure and ground state.", "Its volume ends 6% smaller than in the measured structure from which it began. The calculation leaves out thermal and zero-point expansion."]}, "run_times": {"this_property": ["r²SCAN+rVV10 single point with electric field gradients (48 atoms, 80 k-points): 30 s on 16 vCPUs (Intel Xeon).", "r²SCAN+rVV10 single point (48 atoms, 80 k-points): 38 s on 16 vCPUs (Intel Xeon).", "Together these used 18 vCPU-minutes."]}}